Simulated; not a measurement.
{"series": "dissociative adsorption, as the site changes (reaction: SiHCl₃(g) → SiHCl₂* + Cl*; crystal: Si; face: (001)-2×1; cover of the other sites: H; site's atoms: Ge and Ge)", "what_changes": "the site", "about": "These values are gathered from the members' own records, and the series may have further members that aren't given here. A pair of members is compared in the methods that have both. The methods disagree on it if two put it in opposite orders, each by more than any stated margin, and it's otherwise too close to tell if one is within that margin. Signs are counted likewise. A percentage is null where the mean size is within the margin. Agreement between methods doesn't show that they're right.", "quantities": [{"quantity": "the barrier from the lowest earlier minimum on the surface to the saddle, in eV", "methods_and_checks": ["Plane-wave PAW DFT on slabs in the DFT code, with no zero-point terms. A learned potential proposed the structures, r²SCAN+rVV10 converged them, and any other method is a single point on those. This sort of step missed our check against measurements. Against 3 measured activation energies of hydrides' and HCl's sticking on Si(001) and Ge(001), with zero-point terms added and the lowest of our mechanisms for each, r²SCAN+rVV10 was off by 0.33 eV on average (98% of their mean size), and too low in each. On the same structures the error was 0.26 eV (77%) in HSE06-D3(BJ), 0.21 eV (62%) in rev-vdW-DF2, 0.19 eV (57%) in RPBE. An apparent activation energy of sticking is only a rough measure of the saddle's energy from the gas. RPBE has no dispersion term, so can put a state that dispersion binds, as it does a large adsorbed molecule, far too high. The methods' agreement is therefore also counted without it."], "members": [{"member": "at neighbouring atoms of two dimers in one row (bare Ge and bare Ge)", "r²SCAN+rVV10": 0.3, "HSE06-D3(BJ)": 0.28, "rev-vdW-DF2": 0.15, "RPBE": 0.28}, {"member": "at the two atoms of one dimer (bare Ge and bare Ge)", "r²SCAN+rVV10": 0.36, "HSE06-D3(BJ)": 0.36, "rev-vdW-DF2": 0.41, "RPBE": 0.5, "ωB97M-V": 0.46}], "agreement": {"margin": 0.03, "all methods but RPBE": {"on_each_member's_sign": {"agree": 2, "disagree": 0}, "on_each_pair's_order": {"agree": 1, "disagree": 0}}, "all methods": {"on_each_member's_sign": {"agree": 2, "disagree": 0}, "on_each_pair's_order": {"agree": 1, "disagree": 0}}, "HSE06-D3(BJ) against r²SCAN+rVV10": {"on_each_member's_sign": {"agree": 2, "disagree": 0}, "on_each_pair's_order": {"agree": 1, "disagree": 0}, "mean_difference": -0.01, "mean_absolute_difference_as_percent_of_the_mean_size": 3.0, "mean_absolute_difference_in_changes_between_members_as_percent_of_their_mean_size": 33.3}, "rev-vdW-DF2 against r²SCAN+rVV10": {"on_each_member's_sign": {"agree": 2, "disagree": 0}, "on_each_pair's_order": {"agree": 1, "disagree": 0}, "mean_difference": -0.05, "mean_absolute_difference_as_percent_of_the_mean_size": 30.3, "mean_absolute_difference_in_changes_between_members_as_percent_of_their_mean_size": 333.3}, "RPBE against r²SCAN+rVV10": {"on_each_member's_sign": {"agree": 2, "disagree": 0}, "on_each_pair's_order": {"agree": 1, "disagree": 0}, "mean_difference": 0.06, "mean_absolute_difference_as_percent_of_the_mean_size": 24.2, "mean_absolute_difference_in_changes_between_members_as_percent_of_their_mean_size": 266.7}}}, {"quantity": "the largest rise on the whole way from the reactants to the products, any desorption included, in eV", "methods_and_checks": ["Plane-wave PAW DFT on slabs in the DFT code, with no zero-point terms. A learned potential proposed the structures, r²SCAN+rVV10 converged them, and any other method is a single point on those. This sort of step missed our check against measurements. Against 3 measured activation energies of hydrides' and HCl's sticking on Si(001) and Ge(001), with zero-point terms added and the lowest of our mechanisms for each, r²SCAN+rVV10 was off by 0.33 eV on average (98% of their mean size), and too low in each. On the same structures the error was 0.26 eV (77%) in HSE06-D3(BJ), 0.21 eV (62%) in rev-vdW-DF2, 0.19 eV (57%) in RPBE. An apparent activation energy of sticking is only a rough measure of the saddle's energy from the gas. RPBE has no dispersion term, so can put a state that dispersion binds, as it does a large adsorbed molecule, far too high. The methods' agreement is therefore also counted without it."], "members": [{"member": "at neighbouring atoms of two dimers in one row (bare Ge and bare Ge)", "r²SCAN+rVV10": 0.3, "HSE06-D3(BJ)": 0.28, "rev-vdW-DF2": 0.15, "RPBE": 0.53}, {"member": "at the two atoms of one dimer (bare Ge and bare Ge)", "r²SCAN+rVV10": 0.36, "HSE06-D3(BJ)": 0.36, "rev-vdW-DF2": 0.41, "RPBE": 0.65, "ωB97M-V": 0.46}], "agreement": {"margin": 0.03, "all methods but RPBE": {"on_each_member's_sign": {"agree": 2, "disagree": 0}, "on_each_pair's_order": {"agree": 1, "disagree": 0}}, "all methods": {"on_each_member's_sign": {"agree": 2, "disagree": 0}, "on_each_pair's_order": {"agree": 1, "disagree": 0}}, "HSE06-D3(BJ) against r²SCAN+rVV10": {"on_each_member's_sign": {"agree": 2, "disagree": 0}, "on_each_pair's_order": {"agree": 1, "disagree": 0}, "mean_difference": -0.01, "mean_absolute_difference_as_percent_of_the_mean_size": 3.0, "mean_absolute_difference_in_changes_between_members_as_percent_of_their_mean_size": 33.3}, "rev-vdW-DF2 against r²SCAN+rVV10": {"on_each_member's_sign": {"agree": 2, "disagree": 0}, "on_each_pair's_order": {"agree": 1, "disagree": 0}, "mean_difference": -0.05, "mean_absolute_difference_as_percent_of_the_mean_size": 30.3, "mean_absolute_difference_in_changes_between_members_as_percent_of_their_mean_size": 333.3}, "RPBE against r²SCAN+rVV10": {"on_each_member's_sign": {"agree": 2, "disagree": 0}, "on_each_pair's_order": {"agree": 1, "disagree": 0}, "mean_difference": 0.26, "mean_absolute_difference_as_percent_of_the_mean_size": 78.8, "mean_absolute_difference_in_changes_between_members_as_percent_of_their_mean_size": 100.0}}}, {"quantity": "the saddle's energy from the gas, in eV", "methods_and_checks": ["Plane-wave PAW DFT on slabs in the DFT code, with no zero-point terms. A learned potential proposed the structures, r²SCAN+rVV10 converged them, and any other method is a single point on those. This sort of step missed our check against measurements. Against 3 measured activation energies of hydrides' and HCl's sticking on Si(001) and Ge(001), with zero-point terms added and the lowest of our mechanisms for each, r²SCAN+rVV10 was off by 0.33 eV on average (98% of their mean size), and too low in each. On the same structures the error was 0.26 eV (77%) in HSE06-D3(BJ), 0.21 eV (62%) in rev-vdW-DF2, 0.19 eV (57%) in RPBE. An apparent activation energy of sticking is only a rough measure of the saddle's energy from the gas. RPBE has no dispersion term, so can put a state that dispersion binds, as it does a large adsorbed molecule, far too high. The methods' agreement is therefore also counted without it."], "members": [{"member": "at neighbouring atoms of two dimers in one row (bare Ge and bare Ge)", "r²SCAN+rVV10": -0.09, "HSE06-D3(BJ)": -0.3, "rev-vdW-DF2": -0.26, "RPBE": 0.53}, {"member": "at the two atoms of one dimer (bare Ge and bare Ge)", "r²SCAN+rVV10": -0.04, "HSE06-D3(BJ)": -0.18, "rev-vdW-DF2": 0.02, "RPBE": 0.65, "ωB97M-V": -0.06}], "agreement": {"margin": 0.03, "all methods but RPBE": {"on_each_member's_sign": {"agree": 1, "disagree": 0, "too_close_to_tell": 1}, "on_each_pair's_order": {"agree": 1, "disagree": 0}}, "all methods": {"on_each_member's_sign": {"agree": 0, "disagree": 2}, "on_each_pair's_order": {"agree": 1, "disagree": 0}}, "HSE06-D3(BJ) against r²SCAN+rVV10": {"on_each_member's_sign": {"agree": 2, "disagree": 0}, "on_each_pair's_order": {"agree": 1, "disagree": 0}, "mean_difference": -0.175, "mean_absolute_difference_as_percent_of_the_mean_size": 269.2, "mean_absolute_difference_in_changes_between_members_as_percent_of_their_mean_size": 140.0}, "rev-vdW-DF2 against r²SCAN+rVV10": {"on_each_member's_sign": {"agree": 1, "disagree": 0, "too_close_to_tell": 1}, "on_each_pair's_order": {"agree": 1, "disagree": 0}, "mean_difference": -0.055, "mean_absolute_difference_as_percent_of_the_mean_size": 176.9, "mean_absolute_difference_in_changes_between_members_as_percent_of_their_mean_size": 460.0}, "RPBE against r²SCAN+rVV10": {"on_each_member's_sign": {"agree": 0, "disagree": 2}, "on_each_pair's_order": {"agree": 1, "disagree": 0}, "mean_difference": 0.655, "mean_absolute_difference_as_percent_of_the_mean_size": 1007.7, "mean_absolute_difference_in_changes_between_members_as_percent_of_their_mean_size": 140.0}}}, {"quantity": "the adsorption energy, in eV", "methods_and_checks": ["Plane-wave PAW DFT on slabs in the DFT code, with no zero-point terms. A learned potential proposed the structures, r²SCAN+rVV10 converged them, and any other method is a single point on those. This sort of step missed our check against measurements. Against 3 measured activation energies of hydrides' and HCl's sticking on Si(001) and Ge(001), with zero-point terms added and the lowest of our mechanisms for each, r²SCAN+rVV10 was off by 0.33 eV on average (98% of their mean size), and too low in each. On the same structures the error was 0.26 eV (77%) in HSE06-D3(BJ), 0.21 eV (62%) in rev-vdW-DF2, 0.19 eV (57%) in RPBE. An apparent activation energy of sticking is only a rough measure of the saddle's energy from the gas. RPBE has no dispersion term, so can put a state that dispersion binds, as it does a large adsorbed molecule, far too high. The methods' agreement is therefore also counted without it."], "members": [{"member": "at neighbouring atoms of two dimers in one row (bare Ge and bare Ge)", "r²SCAN+rVV10": -0.4, "HSE06-D3(BJ)": -0.57, "rev-vdW-DF2": -0.41, "RPBE": 0.25}, {"member": "at the two atoms of one dimer (bare Ge and bare Ge)", "r²SCAN+rVV10": -0.4, "HSE06-D3(BJ)": -0.54, "rev-vdW-DF2": -0.39, "RPBE": 0.15, "ωB97M-V": -0.52}], "agreement": {"margin": 0.03, "all methods but RPBE": {"on_each_member's_sign": {"agree": 2, "disagree": 0}, "on_each_pair's_order": {"agree": 0, "disagree": 0, "too_close_to_tell": 1}}, "all methods": {"on_each_member's_sign": {"agree": 0, "disagree": 2}, "on_each_pair's_order": {"agree": 0, "disagree": 0, "too_close_to_tell": 1}}, "HSE06-D3(BJ) against r²SCAN+rVV10": {"on_each_member's_sign": {"agree": 2, "disagree": 0}, "on_each_pair's_order": {"agree": 0, "disagree": 0, "too_close_to_tell": 1}, "mean_difference": -0.155, "mean_absolute_difference_as_percent_of_the_mean_size": 38.7, "mean_absolute_difference_in_changes_between_members_as_percent_of_their_mean_size": null}, "rev-vdW-DF2 against r²SCAN+rVV10": {"on_each_member's_sign": {"agree": 2, "disagree": 0}, "on_each_pair's_order": {"agree": 0, "disagree": 0, "too_close_to_tell": 1}, "mean_difference": 0.0, "mean_absolute_difference_as_percent_of_the_mean_size": 2.5, "mean_absolute_difference_in_changes_between_members_as_percent_of_their_mean_size": null}, "RPBE against r²SCAN+rVV10": {"on_each_member's_sign": {"agree": 0, "disagree": 2}, "on_each_pair's_order": {"agree": 0, "disagree": 0, "too_close_to_tell": 1}, "mean_difference": 0.6, "mean_absolute_difference_as_percent_of_the_mean_size": 150.0, "mean_absolute_difference_in_changes_between_members_as_percent_of_their_mean_size": null}}}, {"quantity": "the reaction energy, in eV", "methods_and_checks": ["Plane-wave PAW DFT on slabs in the DFT code, with no zero-point terms. A learned potential proposed the structures, r²SCAN+rVV10 converged them, and any other method is a single point on those. This sort of step missed our check against measurements. Against 3 measured activation energies of hydrides' and HCl's sticking on Si(001) and Ge(001), with zero-point terms added and the lowest of our mechanisms for each, r²SCAN+rVV10 was off by 0.33 eV on average (98% of their mean size), and too low in each. On the same structures the error was 0.26 eV (77%) in HSE06-D3(BJ), 0.21 eV (62%) in rev-vdW-DF2, 0.19 eV (57%) in RPBE. An apparent activation energy of sticking is only a rough measure of the saddle's energy from the gas. RPBE has no dispersion term, so can put a state that dispersion binds, as it does a large adsorbed molecule, far too high. The methods' agreement is therefore also counted without it."], "members": [{"member": "at neighbouring atoms of two dimers in one row (bare Ge and bare Ge)", "r²SCAN+rVV10": -1.92, "HSE06-D3(BJ)": -2.2, "rev-vdW-DF2": -1.87, "RPBE": -1.12}, {"member": "at the two atoms of one dimer (bare Ge and bare Ge)", "r²SCAN+rVV10": -1.77, "HSE06-D3(BJ)": -2.02, "rev-vdW-DF2": -1.55, "RPBE": -0.74, "ωB97M-V": -1.94}], "agreement": {"margin": 0.03, "all methods but RPBE": {"on_each_member's_sign": {"agree": 2, "disagree": 0}, "on_each_pair's_order": {"agree": 1, "disagree": 0}}, "all methods": {"on_each_member's_sign": {"agree": 2, "disagree": 0}, "on_each_pair's_order": {"agree": 1, "disagree": 0}}, "HSE06-D3(BJ) against r²SCAN+rVV10": {"on_each_member's_sign": {"agree": 2, "disagree": 0}, "on_each_pair's_order": {"agree": 1, "disagree": 0}, "mean_difference": -0.265, "mean_absolute_difference_as_percent_of_the_mean_size": 14.4, "mean_absolute_difference_in_changes_between_members_as_percent_of_their_mean_size": 20.0}, "rev-vdW-DF2 against r²SCAN+rVV10": {"on_each_member's_sign": {"agree": 2, "disagree": 0}, "on_each_pair's_order": {"agree": 1, "disagree": 0}, "mean_difference": 0.135, "mean_absolute_difference_as_percent_of_the_mean_size": 7.3, "mean_absolute_difference_in_changes_between_members_as_percent_of_their_mean_size": 113.3}, "RPBE against r²SCAN+rVV10": {"on_each_member's_sign": {"agree": 2, "disagree": 0}, "on_each_pair's_order": {"agree": 1, "disagree": 0}, "mean_difference": 0.915, "mean_absolute_difference_as_percent_of_the_mean_size": 49.6, "mean_absolute_difference_in_changes_between_members_as_percent_of_their_mean_size": 153.3}}}]}